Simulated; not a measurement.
{"formula": "Co2NiRhAl4", "space_group": "R-3m", "property": "magnetic ground state among collinear orders", "method": {"name": "r²SCAN", "program": "dft", "known_error": "On metals of V to Ni other than oxides and halides in our tests, it told rightly whether a magnet has a net moment or is an antiferromagnet in 82 of 96, made strong magnets' net moments 14% too large on average, and gave moments to 13 of 22 that have no magnetic order. Its competing phases and elements may have used any of our builds. Put on one zero, their energies agreed within 0.13 meV per atom in nine of ten, but about one magnetic run in fifty ended in another state."}, "notes": ["The moments are spins alone, and a site's is that within a sphere whose radius is about 0.4 of its atom's shortest bond.", "r²SCAN puts the magnetic metals Cr, Fe and Co too low in energy beside many of their compounds, so one that has been made can seem unstable, most of all where that element is among its competing phases.", "Plain r²SCAN's moments in the antiferromagnetic metals that we tested were about right where the measured ones are large, but 1 to 2 μB too high where those are about 2 μB or less. Plain r²SCAN also gives moments, small or large, to many metals that have no magnetic order."], "caution": "Some of these results are doubtful; see the notes after them.", "structure": {"cell": {"a": 4.096, "c": 20.085}, "sites": [["Co", "6c", 0, 0, 0.2512], ["Ni", "3a", 0, 0, 0], ["Rh", "3b", 0, 0, 0.5], ["Al", "6c", 0, 0, 0.1236], ["Al", "6c", 0, 0, 0.3738]], "relaxed_in": "r²SCAN", "starting_structure": "a calculated one from the Alexandria database"}, "values": {"magnetic_order": "antiferromagnetic", "kind_of_order_is_decided_in_this_method": true, "net_moment_μB_per_formula_unit": 0.0, "site_moments_μB": {"Co": [1.17, -1.17], "Ni": [0.15, -0.15]}, "list_of_orders": [{"order": "spins opposed in 1/3 of the Co–Ni pairs at 2.88 Å, 2/3 of the Co–Co pairs at 4.07 Å and 2/3 at 4.12 Å", "energy_meV_per_magnetic_atom": -25}, {"order": "parallel spins (0.9 μB on Co and 0.4 μB on Ni)", "energy_meV_per_magnetic_atom": 0}, {"order": "spins opposed in none of the Co–Ni pairs at 2.88 Å, none of the Co–Co pairs at 4.07 Å and all at 4.12 Å (0.4 μB on Ni)", "energy_meV_per_magnetic_atom": 12.6}]}, "ground_state": {"method": "r²SCAN", "program": "dft", "energy_above_hull_meV_per_atom": 13}, "notes_on_the_results": {"notes": ["By their coarse meshes of k-points, the list's energies can be several meV off.", "Spins are opposed in 2/3 of the Co–Co pairs at 4.06 Å and in 2/3 at 4.10 Å. The spins form alternating (110) layers, 2.0 Å apart.", "This is the lowest state found from ten collinear starts. The list's distances and energies, per Co, are from rougher runs with fewer k-points, on the structure relaxed from parallel spins. The order that ends lowest has 2/3 of Co–Co at 4.07 Å and 2/3 at 4.12 Å opposed. With the two compared states relaxed and with the full k-points, this state lies 27 meV per Co below parallel spins. The list leaves out further states, from +31 up.", "In its magnetic order, a distortion strains the crystal by up to 0.4%, which is averaged out in the structure that is given."]}}